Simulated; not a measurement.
{"formula": "SrV2(P2O7)2", "space_group": "P-1", "property": "Raman spectrum", "method": {"name": "harmonic modes at Γ, from force constants by displacements in r²SCAN+U", "program": "The DFT code, with our own scripts for the modes and their symmetries", "known_error": "In our tests on 11 magnets with a gap, ten of them with a U, half of 62 measured Raman lines were met within 1.2%, and nine in ten within 3.8%."}, "notes": ["Only a few kinds of bond are examined in naming a mode's motion, so it may also stretch others.", "Scattering by magnons is left out.", "The remaining notes are on the crystal's structure and ground state.", "In our tests on oxides, the gap in r²SCAN with a U missed measured ones by 0.5 eV on average, and was about as often too wide as too narrow.", "r²SCAN+U can choose the wrong magnetic order, or give one to a crystal that really has none."], "caution": "The crystal's structure or ground state is in some doubt; see the notes after the results.", "values": {"lines_allowed_by_symmetry": 27, "strongest_line_cm-1": null, "strongest_line_percent_of_area": null, "strongest_line_efficiency_1e-9_per_cm_per_sr": null, "total_efficiency_1e-9_per_cm_per_sr": null, "lines": [{"frequency_cm-1": 94, "symmetry": "Ag", "kinetic_energy_and_motion": "O 76%, P 24%"}, {"frequency_cm-1": 134, "symmetry": "Ag", "kinetic_energy_and_motion": "O 85%, P 15%; bends P₂O₇ groups"}, {"frequency_cm-1": 150, "symmetry": "Ag", "kinetic_energy_and_motion": "O 92%; turns P₂O₇ groups"}, {"frequency_cm-1": 181, "symmetry": "Ag", "kinetic_energy_and_motion": "O 82%, P 18%"}, {"frequency_cm-1": 195, "symmetry": "Ag", "kinetic_energy_and_motion": "O 76%, P 24%; shifts P₂O₇ groups"}, {"frequency_cm-1": 213, "symmetry": "Ag", "kinetic_energy_and_motion": "O 81%, P 19%"}, {"frequency_cm-1": 251, "symmetry": "Ag", "kinetic_energy_and_motion": "O 84%, P 16%; bends P₂O₇ groups"}, {"frequency_cm-1": 254, "symmetry": "Ag", "kinetic_energy_and_motion": "O 79%, P 21%; bends P₂O₇ groups"}, {"frequency_cm-1": 317, "symmetry": "Ag", "kinetic_energy_and_motion": "O 92%"}, {"frequency_cm-1": 353, "symmetry": "Ag", "kinetic_energy_and_motion": "O 84%, P 16%; bends P₂O₇ groups"}, {"frequency_cm-1": 394, "symmetry": "Ag", "kinetic_energy_and_motion": "O 86%; bends P₂O₇ groups"}, {"frequency_cm-1": 414, "symmetry": "Ag", "kinetic_energy_and_motion": "O 95%; bends P₂O₇ groups"}, {"frequency_cm-1": 457, "symmetry": "Ag", "kinetic_energy_and_motion": "O 94%; bends P₂O₇ groups"}, {"frequency_cm-1": 489, "symmetry": "Ag", "kinetic_energy_and_motion": "O 74%, P 26%; bends P₂O₇ groups"}, {"frequency_cm-1": 517, "symmetry": "Ag", "kinetic_energy_and_motion": "O 73%, P 27%; bends P₂O₇ groups"}, {"frequency_cm-1": 532, "symmetry": "Ag", "kinetic_energy_and_motion": "O 72%, P 28%; bends P₂O₇ groups"}, {"frequency_cm-1": 569, "symmetry": "Ag", "kinetic_energy_and_motion": "O 83%, P 17%; bends P₂O₇ groups"}, {"frequency_cm-1": 581, "symmetry": "Ag", "kinetic_energy_and_motion": "O 72%, P 28%; bends P₂O₇ groups"}, {"frequency_cm-1": 624, "symmetry": "Ag", "kinetic_energy_and_motion": "O 74%, P 26%; bends P₂O₇ groups"}, {"frequency_cm-1": 763, "symmetry": "Ag", "kinetic_energy_and_motion": "O 50%, P 50%; stretches P–O symmetrically"}, {"frequency_cm-1": 934, "symmetry": "Ag", "kinetic_energy_and_motion": "O 79%, P 21%; stretches P–O"}, {"frequency_cm-1": 994, "symmetry": "Ag", "kinetic_energy_and_motion": "O 70%, P 30%; stretches P–O antisymmetrically"}, {"frequency_cm-1": 1038, "symmetry": "Ag", "kinetic_energy_and_motion": "O 80%, P 20%; stretches P–O"}, {"frequency_cm-1": 1042, "symmetry": "Ag", "kinetic_energy_and_motion": "O 61%, P 39%; stretches P–O antisymmetrically"}, {"frequency_cm-1": 1107, "symmetry": "Ag", "kinetic_energy_and_motion": "O 80%, P 20%; stretches P–O"}, {"frequency_cm-1": 1140, "symmetry": "Ag", "kinetic_energy_and_motion": "O 64%, P 36%; stretches P–O antisymmetrically"}, {"frequency_cm-1": 1250, "symmetry": "Ag", "kinetic_energy_and_motion": "O 63%, P 37%; stretches P–O antisymmetrically"}], "optical_modes_by_where_symmetry_allows_them": {"Raman": "27Ag", "infrared": "33Au"}}, "structure": {"cell": {"a": 4.815, "b": 7.141, "c": 7.882, "alpha": 89.67, "beta": 87.43, "gamma": 73.3}, "sites": [["Sr", "1a", 0, 0, 0], ["V", "1b", 0, 0, 0.5], ["V", "1e", 0.5, 0.5, 0], ["P", "2i", 0.0283, 0.384, 0.2472], ["P", "2i", 0.382, 0.2266, 0.7039], ["O", "2i", 0.085, 0.2012, 0.3507], ["O", "2i", 0.1202, 0.6482, 0.9152], ["O", "2i", 0.1773, 0.0977, 0.7096], ["O", "2i", 0.1976, 0.4432, 0.6507], ["O", "2i", 0.301, 0.4426, 0.2073], ["O", "2i", 0.3824, 0.8276, 0.4332], ["O", "2i", 0.4884, 0.237, 0.8841]], "relaxed_in": "r²SCAN+U (U = 1 eV on V)", "starting_structure": "a calculated one from the Materials Project"}, "ground_state": {"method": "r²SCAN+U", "program": "dft", "energy_above_hull_meV_per_atom": 0, "magnetic_order": "ferromagnetic", "kind_of_order_is_decided_in_this_method": false}, "notes_on_the_results": {"notes": ["The lines' areas aren't calculated. The DFT code gives a magnet's only in a GGA, and in PBEsol without a U this one has no gap, or almost none.", "A separate calculation of its harmonic spectrum, by frozen waves, found no imaginary mode at its own wavevectors.", "The remaining notes are on the crystal's structure and ground state.", "The magnetic order is undecided, since the lowest states are too close to rank with confidence.", "The gap depends on the order: in r²SCAN+U and on the same k-points, another state, with opposed spins and no net moment, has a gap that is 0.07 eV wider."]}, "run_times": {"this_property": ["r²SCAN+U finite-difference Γ-point phonons with their ground state (21 atoms, 60 k-points, spin-polarised): 46 min on 16 vCPUs (AMD EPYC).", "PBEsol single point (21 atoms, 45 k-points, spin-polarised): 20 s on 4 vCPUs (Intel Xeon).", "Together these used 12 vCPU-hours."]}}